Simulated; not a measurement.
{"formula": "V2MnIr2CuGa2", "space_group": "P-4m2", "property": "plasma frequency and Fermi velocity", "method": {"name": "r²SCAN", "program": "The DFT code and BoltzTraP2 26.3.1", "known_error": "In our tests on 28 metals, its plasma frequencies missed the measured ones by 13% in the median and were mostly too high, most of all in the magnets Fe and FeSn, at 1.7 and 2.6 times the measured."}, "notes": ["BoltzTraP2 interpolated the bands from 11132 irreducible k-points. The sums over the Fermi surface are at 300 K, without spin–orbit coupling. The plasma frequency is Drude's, unscreened. All electrons are taken to have one mean free path λ, which isn't calculated. Correlations that make electrons heavier are left out.", "These are the figures of the magnetic order that is given, and can change much with that order.", "The remaining notes are on the crystal's structure and ground state.", "r²SCAN can give a metal moments that are too large, or that the real one lacks, and can choose the wrong order."], "structure": {"cell": {"a": 4.251, "c": 5.963}, "sites": [["V", "2g", 0, 0.5, 0.2464], ["Mn", "1a", 0, 0, 0], ["Ir", "1b", 0.5, 0.5, 0], ["Ir", "1d", 0, 0, 0.5], ["Cu", "1c", 0.5, 0.5, 0.5], ["Ga", "2g", 0, 0.5, 0.7437]], "relaxed_in": "r²SCAN", "starting_structure": "a calculated one from the Open Quantum Materials Database"}, "values": {"plasma_frequency_eV": 2.1, "rms_fermi_velocity_1e5_m_per_s": 2.44, "resistivity_times_mean_free_path_1e-16_ohm_m2": 30.1, "lowest_plasma_frequency_eV": 2.05, "highest_plasma_frequency_eV": 2.2, "resistivity_times_mean_free_path_along_best_axis_1e-16_ohm_m2": 29.3, "resistivity_times_mean_free_path_along_worst_axis_1e-16_ohm_m2": 30.5}, "ground_state": {"method": "r²SCAN", "program": "dft", "energy_above_hull_meV_per_atom": 74, "magnetic_order": "antiferromagnetic"}, "notes_on_the_results": {"notes": ["The plasma frequency is 2.05 eV in the ab plane and 2.20 along c, with a root mean square of 2.10. On their own k-mesh, these sums have 0.38 states per eV and atom at the Fermi level.", "The resistivity times λ is 30.5 × 10⁻¹⁶ Ω m² in the ab plane and 29.3 along c, with a harmonic mean of 30.1."]}, "run_times": {"this_property": ["r²SCAN single point with band energies, 51 runs (16 atoms, 384 k-points, spin-polarised): from 36 s (bands at 45 k-points) to 2.6 min (bands at 410 k-points) on 16 vCPUs (AMD EPYC), summing to 1.7 h.", "BoltzTraP2, band interpolation and Boltzmann transport, 5 runs (16 atoms, 20 bands): from 5 s (45 irreducible k-points) to 32 s (1,568 irreducible k-points) on 4 vCPUs (AMD EPYC), summing to 57 s.", "BoltzTraP2, band interpolation and Boltzmann transport, 2 runs (16 atoms, 20 bands): 1.9 min (4,096 irreducible k-points) and 11 min (11,132 irreducible k-points) on 32 vCPUs (AMD EPYC).", "Together these used 34 vCPU-hours."]}}